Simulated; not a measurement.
{"formula": "Mg3Au4Ga2", "space_group": "C2/m", "property": "optical response and colour of a metal", "method": {"name": "r²SCAN", "program": "dft", "known_error": "In our tests on 21 metals, its reflectance near 633 nm missed the measured one by 4 percentage points in the median, but by 19 to 28 in copper, TiN and AuAl₂, and in an earlier test by 38 in VN."}, "notes": ["The spectrum is that of independent particles, without local fields or spin–orbit coupling. The free electrons' damping isn't calculated, but taken as 0.1 eV. The transitions between bands are smeared by 0.1 eV, and their lifetimes, which would smooth peaks and dips, are left out.", "A reflectance is a flat surface's at normal incidence, and the colour is that of its mirror reflection in daylight. They and ε are means over polarisations. The film is free-standing and has that mean ε, and the sunlight is AM1.5G. The sphere is far smaller than the wavelength, and a value for a range is a mean over photon energy. The dip is the lowest clear local minimum from 390 to 750 nm, and its place is only rough.", "r²SCAN puts the filled d bands of Au too high, so any transitions from them begin too low, in a true metal by some tenths of an eV.", "The lowest plasmon is taken as the first energy at which ε₁ rises through zero with an ε₂ under 2, or under 5 if that zero is sharp. The strongest peak of energy loss can lie far higher. Over 8 eV ε₁ often grazes zero, so the plasmon can be many eV wide, and another zero could have counted. Its energy hasn't been tested against measurement."], "values": {"unscreened_plasma_energy_of_free_electrons_eV": 6.89, "least_unscreened_plasma_energy_over_polarisations_eV": 6.22, "polarisation_of_plasmon_and_onset": "in the direction in which the crystal conducts best", "lowest_plasmon_eV": 12.14, "interband_onset_eV": null, "reflectance_percent": {"450 nm": 63, "550 nm": 61, "633 nm": 75, "650 nm": 76}, "permittivity_at_633_nm": {"ε1": -14, "ε2": 13}, "dip_in_reflectance": {"wavelength_nm": 530, "reflectance_percent": 60}, "interband_ε2": {"0.5 eV": 104, "0.75 eV": 55, "1 eV": 38, "1.25 eV": 28, "1.5 eV": 19, "2 eV": 12, "3 eV": 12, "5 eV": 3.6}, "plasmonic_quality_−ε1/ε2_at_633_nm": 1.1, "colour_CIELAB": {"L*": 84, "a*": 7, "b*": 1, "C*": 7}, "sunlight_absorbed_by_an_opaque_piece_percent": 24, "daylight_through_a_10_nm_film_percent": 28, "width_of_hyperbolic_range_eV": 0.0, "absorption_of_a_small_sphere_in_water_um2_per_um3": {"400 to 700 nm": 16, "700 to 1350 nm": 2.5}, "mean_interband_ε2_from_800_to_2500_nm": 44}, "structure": {"cell": {"a": 10.161, "b": 4.422, "c": 8.432, "beta": 121.61}, "sites": [["Mg", "2a", 0, 0, 0], ["Mg", "4i", 0.3449, 0, 0.3176], ["Au", "4i", 0.066, 0, 0.3904], ["Au", "4i", 0.2856, 0, 0.9306], ["Ga", "4i", 0.369, 0, 0.6982]], "relaxed_in": "r²SCAN", "starting_structure": "a calculated one from the Alexandria database"}, "ground_state": {"method": "r²SCAN", "program": "dft", "energy_above_hull_meV_per_atom": 35, "magnetic_order": "none"}, "notes_on_the_results": {"notes": ["The free electrons' plasma energy is 6.89 eV (7.2 along b, 7.2 at 51° from c and 6.2 at 19° from a). The plasmon is given for light polarised in the direction in which the crystal conducts best. With the transitions between bands, the lowest plasmon lies at 12.14 eV, where that polarisation's ε₁ rises through zero and ε₂, with the free electrons' part, is 1.6.", "For light polarised in the direction in which the crystal conducts best, the ε₂ of the transitions between bands is already over 1 at 0.3 eV, the lowest energy that is looked at, so no onset is given. A clear window, in which it stays under 1 just above the plasmon, is looked for only where the plasmon lies under 5 eV.", "At 633 nm, by axis, ε is −16 + 13i at 14° from a, −13 + 19i along b and −13 + 7.1i at 46° from c. Depending on the polarisation, the reflectance runs from 69 to 81%, a contrast of 11 points by the unrounded values.", "The absorption of a small sphere of it in water has no strong, clear peak between 0.5 and 5 eV, but rises to 146 μm² per μm³ by 5 eV. The sphere's plasmon needs ε₁ near −3.5 and a small ε₂."]}, "run_times": {"this_property": ["r²SCAN single point with independent-particle optics (9 atoms, 400 k-points, 200-point k-mesh for the optics, 116 bands, k·p interpolation between the k-points): 2.1 min on 4 vCPUs (Intel Xeon)."]}}